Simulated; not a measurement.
{"formula": "SrCu2SeS", "space_group": "Cmcm", "property": "electric field gradients and quadrupole couplings", "method": {"name": "r²SCAN", "program": "dft", "known_error": "In our tests on 74 crystals, 83 quadrupole couplings of various elements lay typically 10% from the measured ones, and within 25% four times in five, though small ones can be far off."}, "notes": ["The gradients are for atoms at rest. Vzz is the tensor's principal value of largest size. A coupling is the size of eQVzz/h, for the isotope's tabulated quadrupole moment Q (Stone, IAEA, INDC(NDS)-0833, 2021).", "The remaining notes are on the crystal's structure and ground state.", "r²SCAN puts Cu's and Ag's filled d levels too high, so such a compound's gap is typically 0.6 to 1.1 eV too narrow, and can close."], "caution": "Some of these results are doubtful; see the notes after them.", "structure": {"cell": {"a": 4.042, "b": 12.211, "c": 7.861}, "sites": [["Sr", "4c", 0, 0.4456, 0.25], ["Cu", "8f", 0, 0.1868, 0.0521], ["Se", "4c", 0, 0.728, 0.25], ["S", "4a", 0, 0, 0]], "relaxed_in": "r²SCAN", "starting_structure": "a calculated one from the Alexandria database"}, "values": {"sites": {"Sr": {"Vzz_1e21_V_per_m2": 7.46, "asymmetry": 0.28, "isotope": "87Sr", "quadrupole_coupling_size_MHz": 55.0, "highest_NQR_line_MHz": 9.11}, "Cu": {"Vzz_1e21_V_per_m2": -3.8, "asymmetry": 0.22, "Vzz_axis": "towards a neighbouring S", "isotope": "63Cu", "quadrupole_coupling_size_MHz": 20.2, "highest_NQR_line_MHz": 10.2}, "Se": {"Vzz_1e21_V_per_m2": -24.8, "asymmetry": 0.57}, "S": {"Vzz_1e21_V_per_m2": 8.8, "asymmetry": 0.19, "isotope": "33S", "quadrupole_coupling_size_MHz": 14.8, "highest_NQR_line_MHz": 7.43}}}, "ground_state": {"method": "r²SCAN", "program": "dft", "energy_above_hull_meV_per_atom": 71, "magnetic_order": "none"}, "notes_on_the_results": {"notes": ["By Löwdin's projections, Cu's d orbitals hold 9.83 electrons, and dxy + dx²−y² − (dxz + dyz)/2 − dz² is −0.02, with z along the axis of Vzz. These counts move charge from anions to cations, so they compare only between sites with like neighbours, and to about 0.03 electron. A positive imbalance makes Vzz more positive, but uneven p orbitals, which aren't counted, often outweigh it.", "At Sr, Se and S, a coarser mesh of k-points may change the gradient by up to a quarter, or by 0.04 × 10²¹ V/m² where it is small."]}, "run_times": {"this_property": ["r²SCAN single point with electric field gradients, 2 runs (10 atoms): 13 s (960 k-points) and 26 s (2,100 k-points) on 16 vCPUs (AMD EPYC).", "r²SCAN single point (10 atoms, 432 k-points): 41 s on 4 vCPUs (AMD EPYC).", "Together these used 13 vCPU-minutes."]}}